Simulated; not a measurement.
{"formula": "BaSrZrO4", "space_group": "I4mm", "property": "piezoelectric response", "method": {"name": "r²SCAN, from the Berry phases and stresses of strained cells, the Born charges and the vibrations at Γ, at 0 K", "program": "dft", "known_error": "In our tests of r²SCAN on three crystals like wurtzite, d₃₃ was 2 to 20% from the measured one, and a soft crystal's coefficients, or those whose electrons' and atoms' parts largely cancel, can be much further off."}, "notes": ["The coefficients are the independent ones of one domain, in Voigt's notation, with x along a and y in the plane of a and b. e is for a held strain, and d for a free crystal. Both change sign in the inverted crystal.", "The remaining notes are on the crystal's structure and ground state.", "The gap in r²SCAN is typically 20 to 30% too narrow, by our tests."], "caution": "Some of these results are doubtful; see the notes after them.", "values": {"largest_longitudinal_e_C_per_m2": null, "largest_longitudinal_d_pC_per_N": null, "largest_shear_d_pC_per_N": null, "size_of_hydrostatic_d_pC_per_N": null, "largest_longitudinal_g_mV_m_per_N": null, "largest_thickness_coupling_k2_percent": null, "largest_shear_thickness_coupling_k2_percent": null, "largest_clamped_film_e31f_C_per_m2": null, "largest_harvesting_figure_GPa": null, "e_C_per_m2": null, "d_pC_per_N": null}, "structure": {"cell": {"a": 4.159, "c": 13.121}, "sites": [["Ba", "2a", 0, 0, 0], ["Sr", "2a", 0, 0, 0.2942], ["Zr", "2a", 0, 0, 0.6505], ["O", "2a", 0, 0, 0.4868], ["O", "2a", 0, 0, 0.8095], ["O", "4b", 0, 0.5, 0.1544]], "relaxed_in": "r²SCAN", "starting_structure": "a calculated one from the Alexandria database"}, "ground_state": {"method": "r²SCAN", "program": "dft", "energy_above_hull_meV_per_atom": 48, "magnetic_order": "none"}, "notes_on_the_results": {"notes": ["No reliable coefficients were found. With the atoms free, the lowest eigenvalue of the elastic constants, which counts a shear's constant twice, is −170.3 GPa. That rests on the vibration at 19 cm⁻¹, a small error in which would change it greatly, so the calculation can't tell whether the crystal is mechanically stable. The lowest eigenvalue belongs to the strain ε₄, with x along a and y in the plane of a and b. What the strained cells gave in r²SCAN follows. Those numbers are for a cell that is held in this shape, and don't count as results. Elastic constants, with the atoms free and no field: C₁₁ = 243, C₁₂ = 54.1, C₁₃ = 72.3, C₃₃ = 215, C₄₄ = −85.2 and C₆₆ = 60.6 GPa. Piezoelectric stress coefficients, with x along a and y in the plane of a and b: e₁₅ = 26.05, e₃₁ = 0.18 and e₃₃ = −0.18 C/m².", "The lowest vibration at Γ, at 19 cm⁻¹, is too near zero to tell whether the crystal would distort."]}, "run_times": {"this_property": ["r²SCAN DFPT Γ-point phonons, permittivity and Born charges with their ground state (7 atoms, 100 k-points, further k-points of its own for the field's response): 58 s on 4 vCPUs (Intel Xeon).", "r²SCAN single point with Berry-phase polarisation, 5 runs (7 atoms, 6×6×6 k-mesh): 11 to 18 s each on 4 vCPUs (Intel Xeon), summing to 75 s.", "Together these used 8.9 vCPU-minutes."]}}